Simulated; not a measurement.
{"conductor": "W (bcc)", "space_group": "Im-3m (229)", "shape": "a free-standing (110) film", "atoms_in_the_bare_cut's_repeat": "W", "nominal_thickness_nm_at_r²SCAN's_lattice": 0.22, "series": ["The (110) films of W (bcc)"], "about": "The ballistic conductance counts the channels that are open along the current, with the atoms at rest. It's the most that this perfect periodic structure could pass, with ideal contacts, and isn't a resistivity: a real line conducts far less once it's longer than a mean free path, and roughness can scatter its surface's states most.", "method": "Plane-wave PAW DFT in VASP, in r²SCAN, PBEsol, RPBE and PBEsol+SOC, at 450 eV, with the datasets W_sv, about 15 Å of vacuum and no dipole correction. The structure is r²SCAN's, and in PBEsol and RPBE it's scaled evenly to that method's own bulk volume, without being relaxed again. PBEsol+SOC adds spin–orbit coupling to PBEsol's converged potential, without further self-consistency. The self-consistent run, which gives the work function, has a Gaussian smearing of 0.06 eV, and k-points that span 60 Å or more. In its fixed potential we took the bands and their slopes at 864 k-points in r²SCAN, on a mesh that is 2 times as fine near the Fermi level. Our own script then continued each level linearly across its cell of that mesh, found the chemical potential at 300 K, and averaged the number of open channels over the electrons' energies. The bulk's values are calculated likewise, along the same direction. The nominal thickness is that of a layer that holds the conductor's atoms at the bulk's mean volume for an atom. The excess energy is at 0 K, over as much of the bulk crystal as its atoms make. 1 fΩ m² is 10⁻¹⁵ Ω m², and one quantum is 77.5 µS.", "structure_found_by": "It's a flat cut through the crystal. It keeps r²SCAN's bulk lattice along its plane, in the shortest repeat. PBEsol relaxed all its atoms, both as cut and from a shaken start with no symmetry. The shaken one ended no lower, to within 3 meV, so r²SCAN then relaxed the other. Longer repeats and other packings weren't searched, so it needn't be the lowest form, and a real film might reconstruct or break up. r²SCAN's relaxation has 0.1 eV of smearing, and k-points that span 40 Å or more. With those it also tried a start with parallel moments. No moment of 0.1 μB stayed that lowers the cell by 3 meV, so the final runs start with no spin.", "tests": "Our sums gave free electrons' exact conductance within 1% in one, two and three dimensions, but they can miscount at a node or a small gap, usually upwards, unless the mesh there is very fine. Several metals' bulk conductances are within about 1% of those that a second code, our DFT code, gave by another method, and CoSi's and CuAl2's within 3%. A finer mesh moved most tested bulks' by at most about 1%. In seven films, of Cu, Ru, Mo, NiAl, MoP, CoSi and NbAs, a cutoff of 600 eV, 5 Å more vacuum, denser k-points or a finer mesh for the bands moved r²SCAN's conductance by at most 1.1%, its excess energy by 0.4% and its work function by 0.03 eV (0.7%). ", "lab_check": "The conductance hasn't been checked against measurements. The work functions missed our check, on 24 clean faces of ten elements, in films of 1.5 nm or more, against Derry, Kern and Worth's recommended values (as arXiv:1902.07811 quotes them). On average r²SCAN's were 0.28 eV (5.9%) off, PBEsol's 0.20 eV (4.2%) and RPBE's 0.41 eV (8.7%), mostly too low, where our mark was 5%. Their changes between faces were 38 to 43% off, against a mark of 35%, though about 89% had the right sign.", "results": {"r²SCAN": {"ballistic_conductance_along": {"[1-1-1]": {"in_quanta_of_2e2_over_h_per_nm_of_width": 8.88, "per_area_of_the_cross_section_per_fOhm_m2": 3.07, "the_bulk's_per_fOhm_m2": 0.834, "over_the_bulk's": 3.68, "quanta_with_the_chemical_potential_shifted_by_eV": {"-0.2": 8.94, "-0.1": 8.88, "+0.1": 8.87, "+0.2": 8.9}, "conductivity_over_the_bulk's_if_all_states_had_one_lifetime": 3.13}, "[001]": {"in_quanta_of_2e2_over_h_per_nm_of_width": 9.44, "per_area_of_the_cross_section_per_fOhm_m2": 3.26, "the_bulk's_per_fOhm_m2": 0.875, "over_the_bulk's": 3.72, "quanta_with_the_chemical_potential_shifted_by_eV": {"-0.2": 9.49, "-0.1": 9.53, "+0.1": 9.24, "+0.2": 9.18}, "conductivity_over_the_bulk's_if_all_states_had_one_lifetime": 3.13}}, "density_of_states_at_the_chemical_potential_per_eV_and_atom_of_the_conductor": 1.6, "the_bulk's_density_of_states": 0.37, "work_function_eV": 5.37, "excess_energy_eV_per_atom": 3.575, "excess_energy_per_nominal_surface_J_m2": 4.02}, "PBEsol": {"lengths_scaled_by": 0.9949, "ballistic_conductance_along": {"[1-1-1]": {"in_quanta_of_2e2_over_h_per_nm_of_width": 9.39, "per_area_of_the_cross_section_per_fOhm_m2": 3.26, "the_bulk's_per_fOhm_m2": 0.953, "over_the_bulk's": 3.42, "quanta_with_the_chemical_potential_shifted_by_eV": {"-0.2": 9.1, "-0.1": 9.48, "+0.1": 9.32, "+0.2": 9.4}, "conductivity_over_the_bulk's_if_all_states_had_one_lifetime": 2.79}, "[001]": {"in_quanta_of_2e2_over_h_per_nm_of_width": 9.84, "per_area_of_the_cross_section_per_fOhm_m2": 3.42, "the_bulk's_per_fOhm_m2": 0.989, "over_the_bulk's": 3.45, "quanta_with_the_chemical_potential_shifted_by_eV": {"-0.2": 9.7, "-0.1": 10.0, "+0.1": 9.71, "+0.2": 9.69}, "conductivity_over_the_bulk's_if_all_states_had_one_lifetime": 2.75}}, "density_of_states_at_the_chemical_potential_per_eV_and_atom_of_the_conductor": 1.78, "the_bulk's_density_of_states": 0.442, "work_function_eV": 5.4, "excess_energy_eV_per_atom": 3.568, "excess_energy_per_nominal_surface_J_m2": 4.06}, "RPBE": {"lengths_scaled_by": 1.008, "ballistic_conductance_along": {"[1-1-1]": {"in_quanta_of_2e2_over_h_per_nm_of_width": 9.18, "per_area_of_the_cross_section_per_fOhm_m2": 3.15, "the_bulk's_per_fOhm_m2": 0.862, "over_the_bulk's": 3.65, "quanta_with_the_chemical_potential_shifted_by_eV": {"-0.2": 8.99, "-0.1": 9.22, "+0.1": 9.16, "+0.2": 9.26}, "conductivity_over_the_bulk's_if_all_states_had_one_lifetime": 3.0}, "[001]": {"in_quanta_of_2e2_over_h_per_nm_of_width": 9.69, "per_area_of_the_cross_section_per_fOhm_m2": 3.32, "the_bulk's_per_fOhm_m2": 0.901, "over_the_bulk's": 3.69, "quanta_with_the_chemical_potential_shifted_by_eV": {"-0.2": 9.56, "-0.1": 9.82, "+0.1": 9.49, "+0.2": 9.42}, "conductivity_over_the_bulk's_if_all_states_had_one_lifetime": 2.97}}, "density_of_states_at_the_chemical_potential_per_eV_and_atom_of_the_conductor": 1.85, "the_bulk's_density_of_states": 0.428, "work_function_eV": 5.15, "excess_energy_eV_per_atom": 3.204, "excess_energy_per_nominal_surface_J_m2": 3.55}, "PBEsol+SOC": {"lengths_scaled_by": 0.9949, "ballistic_conductance_along": {"[1-1-1]": {"in_quanta_of_2e2_over_h_per_nm_of_width": 8.34, "per_area_of_the_cross_section_per_fOhm_m2": 2.9, "the_bulk's_per_fOhm_m2": 0.869, "over_the_bulk's": 3.33, "quanta_with_the_chemical_potential_shifted_by_eV": {"-0.2": 8.5, "-0.1": 8.37, "+0.1": 8.49, "+0.2": 8.75}, "conductivity_over_the_bulk's_if_all_states_had_one_lifetime": 2.59}, "[001]": {"in_quanta_of_2e2_over_h_per_nm_of_width": 9.14, "per_area_of_the_cross_section_per_fOhm_m2": 3.17, "the_bulk's_per_fOhm_m2": 0.89, "over_the_bulk's": 3.56, "quanta_with_the_chemical_potential_shifted_by_eV": {"-0.2": 8.96, "-0.1": 9.13, "+0.1": 9.25, "+0.2": 9.17}, "conductivity_over_the_bulk's_if_all_states_had_one_lifetime": 2.75}}, "density_of_states_at_the_chemical_potential_per_eV_and_atom_of_the_conductor": 1.77, "the_bulk's_density_of_states": 0.411}}, "agreement_on_the_conductance_per_area": {"[1-1-1]": {"range_across_methods_as_percent_of_their_mean": 12, "it_is": "above the bulk's in every method"}, "[001]": {"range_across_methods_as_percent_of_their_mean": 7, "it_is": "above the bulk's in every method"}}, "inside_the_film": {"about": "In r²SCAN. The shares of the conductance along [1-1-1] weigh each state by its projections on the atoms' spheres, which favour d orbitals.", "layers": 1, "percent_of_the_conductance_by_layer_from_the_top": [["W", 100.0]]}, "structure_in_r²SCAN": {"repeat_A": [[2.7477, 0.0, 0.0], [-0.9159, 2.5906, 0.0]], "currents'_directions": {"[1-1-1]": [1.0, 0.0, 0.0], "[001]": [0.577, 0.816, 0.0]}, "atoms_A": [["W", 0.0, 0.0, 7.5]]}, "run_times": ["r²SCAN relaxation of a bulk crystal, in VASP, 2 runs (1 atoms): 13 to 32 s each on 16 vCPUs (AMD EPYC, Intel Xeon).", "r²SCAN bands of a bulk crystal, in VASP (1 atoms): 272 s on 16 vCPUs (AMD EPYC).", "PBEsol relaxation of a bulk crystal, in VASP, 2 runs (1 atoms): 5 to 12 s each on 16 vCPUs (AMD EPYC).", "PBEsol bands of a bulk crystal, in VASP (1 atoms): 67 s on 16 vCPUs (Intel Xeon).", "RPBE relaxation of a bulk crystal, in VASP, 2 runs (1 atoms): 11 to 16 s each on 16 vCPUs (AMD EPYC, Intel Xeon).", "RPBE bands of a bulk crystal, in VASP (1 atoms): 48 s on 16 vCPUs (Intel Xeon).", "PBEsol bands with spin–orbit coupling of a bulk crystal, in VASP (1 atoms): 193 s on 16 vCPUs (Intel Xeon).", "PBEsol relaxation of a film, in VASP, 2 runs (1 atoms): 12 to 14 s each on 16 vCPUs (AMD EPYC, Intel Xeon).", "r²SCAN relaxation of a film, in VASP (1 atoms): 42 s on 16 vCPUs (AMD EPYC).", "r²SCAN single point of a film, in VASP (1 atoms): 99 s on 16 vCPUs (Intel Xeon).", "r²SCAN bands of a film, in VASP (1 atoms): 321 s on 16 vCPUs (AMD EPYC).", "r²SCAN single point of a bulk crystal, in VASP (1 atoms): 51 s on 16 vCPUs (Intel Xeon).", "PBEsol bands of a film, in VASP (1 atoms): 154 s on 16 vCPUs (Intel Xeon).", "PBEsol single point of a bulk crystal, in VASP (1 atoms): 38 s on 16 vCPUs (Intel Xeon).", "RPBE bands of a film, in VASP (1 atoms): 135 s on 16 vCPUs (AMD EPYC).", "RPBE single point of a bulk crystal, in VASP (1 atoms): 40 s on 16 vCPUs (Intel Xeon).", "PBEsol bands with spin–orbit coupling of a film, in VASP (1 atoms): 409 s on 16 vCPUs (Intel Xeon)."]}